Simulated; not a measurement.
{"formula": "RbNdO2", "space_group": "R-3m", "property": "Seebeck coefficient against doping and temperature", "of": {"carriers": "holes"}, "method": {"name": "Boltzmann equation at a constant relaxation time, on HSE06's bands without spin–orbit coupling, as our own script fitted them to its levels and r²SCAN's", "program": "Our DFT code and BoltzTraP2 26.3.1", "known_error": "In our only tests with gaps over 1 eV in r²SCAN, on three oxides and TiCoSb, whose gaps reach 2.2 eV, it fell short of all 14 measured coefficients, typically by a third. Those tests were with spin–orbit coupling."}, "notes": ["BoltzTraP2 interpolated the bands from 265 k-points that symmetry leaves distinct, and misses further points near the edges by about 1 meV.", "Each mass is that of one parabolic band with as many holes and the same conductivity or Seebeck coefficient.", "The values without an axis are for grains of all orientations side by side.", "While one sign of carrier conducts, the coefficient depends on how the relaxation time changes with energy, and not on its length. The second set of values has scattering in proportion to the density of states, which in doped crystals missed measurements by more, nearly always falling short, and sometimes had the wrong sign.", "Doping only moves the Fermi level in the static crystal's bands, which is crude at 10²¹ per cm³. Phonon drag and polarons are left out, and whether the crystal can be so doped or so heated isn't calculated.", "The remaining notes are on the crystal's structure and ground state.", "Nd is calculated as trivalent, with its 4f electrons held in the core, so their moment and levels are left out. Its PAW file is pslibrary's, regenerated with an added f projector that was set by agreement with VASP.", "The gap in r²SCAN is usually too narrow, but the 4f levels that are left out, above all Pr's and Tb's, can really lie inside a wide gap, and make the real one narrower still."], "caution": "Some of these results are doubtful; see the notes after them.", "values": {"net_doping_per_cm3": [1e+18, 1e+19, 1e+20, 1e+21], "seebeck_coefficient_microvolt_per_K": {"300 K": [819, 621, 424, 234], "600 K": [894, 695, 497, 300], "900 K": [926, 728, 530, 332]}, "seebeck_coefficient_with_scattering_by_density_of_states_microvolt_per_K": {"300 K": [716, 518, 324, 151], "600 K": [849, 651, 454, 263], "900 K": [920, 722, 524, 329]}, "seebeck_coefficient_by_axis_microvolt_per_K": {"a": {"300 K": [818, 620, 422, 233], "600 K": [895, 696, 498, 301], "900 K": [930, 732, 533, 335]}, "c": {"300 K": [824, 625, 428, 238], "600 K": [890, 691, 493, 295], "900 K": [914, 716, 517, 318]}}, "conductivity_over_relaxation_time_1e18_per_ohm_m_s": {"300 K": [0.011, 0.11, 1.1, 11], "600 K": [0.008, 0.08, 0.79, 7.7], "900 K": [0.0064, 0.064, 0.64, 6.3]}, "conductivity_over_relaxation_time_by_axis_1e18_per_ohm_m_s": {"a": {"300 K": [0.013, 0.13, 1.3, 12], "600 K": [0.0092, 0.092, 0.92, 8.9], "900 K": [0.0075, 0.075, 0.75, 7.3]}, "c": {"300 K": [0.0077, 0.077, 0.77, 7.3], "600 K": [0.0055, 0.055, 0.55, 5.3], "900 K": [0.0042, 0.042, 0.42, 4.1]}}, "fermi_level_below_the_valence_band_top_eV": {"300 K": [-0.17, -0.11, -0.05, 0.01], "600 K": [-0.42, -0.3, -0.18, -0.06], "900 K": [-0.68, -0.5, -0.32, -0.14]}, "conductivity_mass_in_electron_masses": {"300 K": [2.5, 2.5, 2.5, 2.6], "600 K": [3.5, 3.5, 3.6, 3.6], "900 K": [4.4, 4.4, 4.4, 4.5]}, "seebeck_mass_in_electron_masses": {"300 K": [12, 12, 13, 13], "600 K": [11, 11, 11, 11], "900 K": [9.5, 9.5, 9.5, 9.4]}, "highest_power_factor_over_relaxation_time_1e10_W_per_m_K2_s": {"300 K": 58, "600 K": 69, "900 K": 69}, "doping_at_that_power_factor_per_cm3": {"300 K": 1e+21, "600 K": 1e+21, "900 K": 1e+21}, "seebeck_coefficient_at_that_power_factor_microvolt_per_K": {"300 K": 234, "600 K": 300, "900 K": 332}, "gap_of_these_bands_eV": 4.84}, "structure": {"cell": {"a": 3.647, "c": 19.679}, "sites": [["Rb", "3a", 0, 0, 0], ["Nd", "3b", 0, 0, 0.5], ["O", "6c", 0, 0, 0.2275]], "relaxed_in": "r²SCAN", "starting_structure": "a measured one from the Crystallography Open Database"}, "ground_state": {"method": "r²SCAN", "program": "our DFT code", "energy_above_hull_meV_per_atom": 0, "magnetic_order_without_4f_moments": "none"}, "notes_on_the_results": {"notes": ["The bands are r²SCAN's, corrected by a fit to HSE06's own levels at 58 k-points. Near the edges the fit misses a point that is left out of it by about 2 meV, on average.", "The bands have a gap of 4.84 eV, against a gap of 3.85 eV in r²SCAN. The 4f electrons of Nd are held in the core. That leaves out their moments, which would scatter the carriers, and their levels, which may lie in the gap and trap them.", "Within 0.3 eV of their top, the valence bands have maxima at Γ (one valley, shared by 2 bands), at a point near k = (0.28, 0, 1.01) (6 valleys, 0.01 eV lower), at a point near k = (0.25, 0.25, 0) (6 valleys, 0.05 eV lower), at the zone-boundary point k = (0, 0.5, 1) (3 valleys, 0.06 eV lower) and further off at other points. Here k is in the reciprocal axes of the conventional cell. Valleys with a barrier of under 15 meV between them count as one.", "These bands leave out spin–orbit coupling, which our DFT code can't give with the PAW files that we made to hold 4f in the core. It would change the coefficient wherever it splits or moves a band's edge, and may well split the holes', which several bands share. In VASP's r²SCAN, the bands have a gap of 3.82 eV with it, and a gap of 3.87 eV without.", "The highest power factor is sought among the dopings of 10¹⁷ to 10²¹ per cm³ that give the coefficient the carriers' own sign, and leave the Fermi level within 0.5 eV of the gap. At 300, 600 and 900 K it is still rising at one of those limits."]}, "run_times": {"this_property": ["Our DFT code, r²SCAN single point with band energies, 5 runs (4 atoms, 196 k-points): from 3 s (bands at 4 k-points) to 7 s (bands at 207 k-points) on 4 vCPUs, summing to 25 s.", "Gaussian-process model of a hybrid's correction to the bands, 3 runs: 1 to 2 s each on 4 vCPUs (AMD EPYC), summing to 4 s.", "Our DFT code, HSE06 single point with band energies, 2 runs (4 atoms, 64 k-points, light settings): 51 s (bands at 20 k-points) and 78 s (bands at 28 k-points) on 16 vCPUs (AMD EPYC).", "BoltzTraP2, band interpolation and Boltzmann transport (4 atoms, 5 bands, 265 irreducible k-points): 6 s on 4 vCPUs (AMD EPYC).", "BoltzTraP2, band interpolation and search for valleys (4 atoms, 5 bands, 265 irreducible k-points): 4 s on 4 vCPUs (AMD EPYC).", "Together these used 37 vCPU-minutes."]}}